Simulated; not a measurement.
{"formula": "Y12Co6Pt", "space_group": "Im-3", "property": "magnetic ground state among collinear orders", "method": {"name": "r²SCAN", "program": "dft", "known_error": "On metals of V to Ni other than oxides and halides in our tests, it told rightly whether a magnet has a net moment or is an antiferromagnet in 82 of 96, made strong magnets' net moments 14% too large on average, and gave moments to 13 of 22 that have no magnetic order. Its competing phases and elements may have used any of our builds. Put on one zero, their energies agreed within 0.13 meV per atom in nine of ten, but about one magnetic run in fifty ended in another state."}, "notes": ["The moments are spins alone, and a site's is that within a sphere whose radius is about 0.4 of its atom's shortest bond.", "The values with spin–orbit coupling rest on a further run, with no atom moved and the spins started along c. All the others leave it out.", "The polarisation is averaged over about 0.1 eV.", "Moments that are too large can reverse the polarisation's sign, as they do in iron.", "r²SCAN puts the magnetic metals Cr, Fe and Co too low in energy beside many of their compounds, so one that has been made can seem unstable, most of all where that element is among its competing phases.", "In our tests r²SCAN made most magnetic metals' net moments too large, a few by over half. A weak moment can be several times too large, and even a large one may not be real."], "caution": "Some of these results are doubtful; see the notes after them.", "values": {"magnetic_order": "ferrimagnetic", "kind_of_order_is_decided_in_this_method": false, "net_moment_μB_per_formula_unit": 0.13, "magnetisation_T": 0.003, "site_moments_μB": {"Y": 0.14, "Co": -0.92, "Pt": 0.05}, "spin_polarisation_at_fermi_level_percent": 44, "with_spin_orbit": {"sizes_of_spin_moments_μB": {"Co": 0.91}, "net_spin_moment_μB_per_formula_unit": 0.01}, "without_it_on_the_same_k_points": {"sizes_of_spin_moments_μB": {"Co": 0.91}, "net_spin_moment_μB_per_formula_unit": 0.28}, "list_of_orders": [{"order": "parallel spins on Co", "energy_meV_per_magnetic_atom": 0}, {"order": "spins opposed in 1/3 of the Co–Co pairs at 3.87 Å", "energy_meV_per_magnetic_atom": 7.5}, {"order": "spins opposed in 2/3 of the Co–Co pairs at 3.87 Å", "energy_meV_per_magnetic_atom": 15.5}, {"order": "spins opposed in all of the Co–Co pairs at 3.87 Å", "energy_meV_per_magnetic_atom": 22}]}, "structure": {"cell": {"a": 9.599}, "sites": [["Y", "24g", 0, 0.1905, 0.2974], ["Co", "12e", 0.1126, 0, 0.5], ["Pt", "2a", 0, 0, 0]], "relaxed_in": "r²SCAN", "starting_structure": "a calculated one from the Alexandria database"}, "ground_state": {"method": "r²SCAN", "program": "dft", "energy_above_hull_meV_per_atom": 81}, "notes_on_the_results": {"notes": ["By their coarse meshes of k-points, the list's energies can be several meV off.", "The magnetic order is undecided, since the lowest states are too close to rank with confidence. The values are for one of them. The sites' moments are largely cancelled by an opposed spin that is spread over the other atoms and between them.", "This is the lowest state found from seven collinear starts. The list's distances and energies, per Co, are from rougher runs with fewer k-points, on the structure relaxed from parallel spins. With the two compared states relaxed and with the full k-points, the best other state whose large spins aren't parallel lies 3.4 meV per Co higher. The list leaves out the state without moments, which lies at +38.", "It isn't a half-metal: the majority spin has a gap of 0.12 eV, but the Fermi level lies 0.23 eV below it."]}}